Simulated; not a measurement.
{"series": "A radical breaks one of a surface atom's bonds (the surface: Si₀.₅Ge₀.₅(100)-(2×1), with one F on each dimer atom; the site: 4; the bond: to *Ge (a back bond); the atom's end groups: F₂; the atom's bonds to the solid: 2; the atom that the radical attacks: the reacting one; the earlier steps: 1 × F₂)", "what_changes": "the etchant", "about": "These values are gathered from the members' own records, and the series may have further members that aren't given here. A pair of members is compared in the methods that have both. The methods disagree on it if two put it in opposite orders, each by more than any stated margin, and it's otherwise too close to tell if one is within that margin. Signs are counted likewise. A percentage is null where the mean size is within the margin. Agreement between methods doesn't show that they're right.", "quantities": [{"quantity": "the largest rise on the whole way from the reactants to the products, any desorption included, in eV", "methods_and_checks": ["Plane-wave PAW DFT on slabs in the DFT code, with no zero-point terms. A learned potential proposed the structures, r²SCAN+rVV10 converged them, and any other method is a single point on those. For five abstractions of H from silanes and germane by H or Br atoms in the gas, whose measured activation energies are 0.03 to 0.22 eV, r²SCAN+rVV10 and HSE06-D3(BJ) gave no barrier, and CCSD(T) on r²SCAN+rVV10's paths was 67% too low, so all missed our mark. The highest step of one atom's removal didn't predict the measured activation energies of eight whole etches of Si and SiO₂, and missed our mark. Three of those, all by halogens or their atoms, had a stage for which no path to a stable product was found, and the other five were off by 0.8 eV on average (about 80%). RPBE has no dispersion term, so can put a state that dispersion binds, as it does a large adsorbed molecule, far too high. The methods' agreement is therefore also counted without it."], "members": [{"member": "F", "note": "No saddle was found. Its own record lists a doubt. A search for the etchant's first reaction there has a record of its own. Its path was found by leading the etchant in along one line, and a free one may react elsewhere first.", "r²SCAN+rVV10": 0.0}, {"member": "H", "note": "No saddle was found. Its own record lists a doubt. Its path was found by leading the etchant in along one line, and a free one may react elsewhere first.", "r²SCAN+rVV10": 0.0}]}, {"quantity": "the reaction energy, in eV", "methods_and_checks": ["Plane-wave PAW DFT on slabs in the DFT code, with no zero-point terms. A learned potential proposed the structures, r²SCAN+rVV10 converged them, and any other method is a single point on those. For five abstractions of H from silanes and germane by H or Br atoms in the gas, whose measured activation energies are 0.03 to 0.22 eV, r²SCAN+rVV10 and HSE06-D3(BJ) gave no barrier, and CCSD(T) on r²SCAN+rVV10's paths was 67% too low, so all missed our mark. The highest step of one atom's removal didn't predict the measured activation energies of eight whole etches of Si and SiO₂, and missed our mark. Three of those, all by halogens or their atoms, had a stage for which no path to a stable product was found, and the other five were off by 0.8 eV on average (about 80%). RPBE has no dispersion term, so can put a state that dispersion binds, as it does a large adsorbed molecule, far too high. The methods' agreement is therefore also counted without it."], "members": [{"member": "F", "note": "Its own record lists a doubt. A search for the etchant's first reaction there has a record of its own.", "r²SCAN+rVV10": -4.18, "HSE06-D3(BJ)": -3.9, "rev-vdW-DF2": -4.45, "RPBE": -4.01}, {"member": "H", "note": "Its own record lists a doubt. It's to the lowest product found. The path's own is -1.47 eV in r²SCAN+rVV10.", "r²SCAN+rVV10": -1.54, "HSE06-D3(BJ)": -1.44, "RPBE": -1.61}]}]}